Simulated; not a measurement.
{"formula": "TiO2", "space_group": "P2_1/c", "property": "lattice thermal conductivity", "of": {"temperature_K": 300}, "method": {"name": "the phonons' Boltzmann equation with three-phonon, four-phonon and isotope scattering, and wave-like tunnelling between branches, on forces from r²SCAN", "program": "The DFT code, phono3py 4.13 and FourPhonon 1.3, with our own scripts for the force constants", "known_error": "In our test of r²SCAN near 300 K on 44 crystals that are bonded in three dimensions, it lay typically 13% above single crystals' measured values and 50% above polycrystals', and one in ten was off by a factor of 2."}, "notes": ["The conductivity is a mean over directions, for the perfect lattice as it is at 0 K, whether or not that survives to this temperature.", "The force constants were fitted to the forces in 118 randomly displaced supercells, with Born charges found by perturbation theory with r²SCAN.", "The strongest bonds set the cubic forces' share, which says little of a loosely held atom.", "The carriers' medians are weighted by the heat that each mode carries, and that of the free path needn't be the product of the other two. These medians follow whichever modes still carry the heat, so more scattering can raise them.", "Branches are counted from the lowest at each wavevector.", "The phonons' mesh has 729 wavevectors, and a listed mode's share of the heat is that of all its equivalent wavevectors together. The modes nearest Γ also stand for the longer waves that the mesh misses, so their shares, and those of the lowest frequencies, depend on the mesh.", "Tunnelling between branches is in the conductivity, and is left out of the shares of the heat and of the medians.", "The grains' walls are taken to scatter every phonon. The values by axis within one grain have the bulk crystal's tunnelling.", "An element's sites are numbered in the order in which the structure lists them.", "Wavevectors q are in the reciprocal axes of the conventional cell.", "The remaining notes are on the crystal's structure and ground state.", "The gap in r²SCAN is typically 20 to 30% too narrow, by our tests."], "structure": {"cell": {"a": 4.804, "b": 4.866, "c": 5.04, "beta": 99.87}, "sites": [["Ti", "4e", 0.223, 0.0545, 0.2855], ["O", "4e", 0.0537, 0.742, 0.5366], ["O", "4e", 0.4365, 0.1777, 0.6477]], "relaxed_in": "r²SCAN", "starting_structure": "a calculated one from the Materials Project"}, "values": {"conductivity_W_per_m_K": 9.3, "conductivity_by_axis_W_per_m_K": {"a": 9.3, "b": 9.6, "c": 9.1}, "principal_conductivities_W_per_m_K": [9.0, 9.5, 9.6], "isotopically_pure_conductivity_W_per_m_K": 9.4, "conductivity_in_100_nm_grains_W_per_m_K": 7.6, "conductivity_by_axis_within_one_100_nm_grain_W_per_m_K": {"a": 7.3, "b": 8.0, "c": 7.6}, "frequency_below_which_heat_is_carried_in_100_nm_grains_cm-1": {"50%": 153, "90%": 375}, "percent_of_heat_by_the_lowest_three_branches_in_100_nm_grains": 57, "lattice_thermal_diffusivity_mm2_per_s": 3.0, "isochoric_heat_capacity_MJ_per_m3_K": 3.07, "heat_carriers": {"median_free_path_nm": 12, "median_speed_km_per_s": 4.0, "median_lifetime_ps": 2.7, "percent_of_heat_capacity_that_carries_half_the_heat": 2.7}, "frequency_below_which_heat_is_carried_cm-1": {"50%": 133, "90%": 347}, "percent_of_heat_by_frequency_cm-1": {"0 to 50": 8, "50 to 100": 28, "100 to 150": 20, "150 to 200": 14, "200 to 250": 9, "250 to 300": 6, "300 to 350": 4, "350 to 400": 3, "400 to 450": 2, "over 450": 5}, "percent_of_heat_by_branch": {"1": 21, "2": 28, "3": 15, "4": 6, "5": 3, "6": 3, "7 to 36": 24}, "modes_that_carry_the_most_heat": [{"branch": 3, "at": "q = (1/9, 0, 0)", "equivalent_wavevectors": 2, "frequency_cm-1": 72, "speed_km_per_s": 8.9, "lifetime_ps": 11, "percent_of_heat": 1.9}, {"branch": 2, "at": "q = (1/9, 0, −1/9)", "equivalent_wavevectors": 2, "frequency_cm-1": 56, "speed_km_per_s": 5.7, "lifetime_ps": 28, "percent_of_heat": 1.8}, {"branch": 2, "at": "q = (0, 0, 1/9)", "equivalent_wavevectors": 2, "frequency_cm-1": 35, "speed_km_per_s": 5.2, "lifetime_ps": 31, "percent_of_heat": 1.7}, {"branch": 2, "at": "q = (1/9, 1/9, 0)", "equivalent_wavevectors": 4, "frequency_cm-1": 56, "speed_km_per_s": 5.0, "lifetime_ps": 18, "percent_of_heat": 1.6}, {"branch": 3, "at": "q = (0, 1/9, 0)", "equivalent_wavevectors": 2, "frequency_cm-1": 70, "speed_km_per_s": 8.9, "lifetime_ps": 9.4, "percent_of_heat": 1.6}, {"branch": 2, "at": "q = (0, 1/9, 1/9)", "equivalent_wavevectors": 4, "frequency_cm-1": 54, "speed_km_per_s": 5.1, "lifetime_ps": 14, "percent_of_heat": 1.3}, {"branch": 1, "at": "q = (1/9, 1/9, −1/9)", "equivalent_wavevectors": 4, "frequency_cm-1": 55, "speed_km_per_s": 4.3, "lifetime_ps": 18, "percent_of_heat": 1.1}, {"branch": 2, "at": "q = (1/9, 1/9, −1/9)", "equivalent_wavevectors": 4, "frequency_cm-1": 65, "speed_km_per_s": 5.3, "lifetime_ps": 12, "percent_of_heat": 1.1}], "heat_capacity_weighted_anharmonic_linewidth_percent_of_frequency": 1.8, "cubic_forces_at_classical_thermal_displacements_percent_of_harmonic": 12, "four_phonon_percent_of_heat_carrying_phonons_scattering": 4, "tunnelling_percent_of_conductivity": 7}, "measured": ["Measured on TiO2 (tetragonal): thermal conductivity 8.3 W/(m K).", "Measured on TiO2 (phase not stated): thermal conductivity 8.79 W/(m K) (in the basal plane, 317 K).", "Measured on TiO2 (rutile, P42/mnm): thermal conductivity 13 W/(m K) (along c, 273 K).", "Measured on TiO2 (phase not stated): thermal conductivity 8.8 W/(m K).", "Measured on TiO2 (P42/mnm): thermal conductivity 6.5 W/(m K) (in the basal plane, 295 K, time-domain thermoreflectance).", "Measured on TiO2 (tetragonal): thermal conductivity 13 W/(m K) (single crystal, along c, 298 K).", "Measured on TiO2 (rutile, P42/mnm): thermal conductivity 12.6 W/(m K) (single crystal, along c, 313 K)."], "ground_state": {"method": "r²SCAN", "program": "dft", "energy_above_hull_meV_per_atom": 41, "magnetic_order": "none"}, "notes_on_the_results": {"notes": ["The direction of the lowest principal value lies 29° from c.", "The conductivity would be 4% higher without four-phonon scattering, and 1% lower in the relaxation-time approximation.", "Our own correction for the longest sound waves, which phono3py's mesh samples poorly, gives 9% of the conductivity.", "Tunnelling isn't calculated again for the mean values without four-phonon scattering, with one isotope of each element and in grains, but is held at 0.68 W/(m K).", "By the fitted force constants, the lowest optical mode at Γ is 131 cm⁻¹, with 91% of its kinetic energy on O (78% on O2 and 13% on O1); and the lowest mode of the waves that double the cell, at q = (0, 0, 1/2), is 110 cm⁻¹, with 72% of its kinetic energy on Ti and 28% on O (18% on O1 and 11% on O2).", "A separate calculation of its harmonic spectrum, by frozen waves, found no imaginary mode at its own wavevectors.", "The remaining notes are on the crystal's structure and ground state.", "The crystal lies 41 meV per atom above another structure of this formula, a measured one (COD 7206075) in space group I4_1/amd.", "Another structure of this formula, a measured one (COD 9001681) in space group P4_2/mnm, lies 27 meV per atom below the crystal."]}, "run_times": {"this_property": ["Drawing of randomly displaced supercells: 2 s on 4 vCPUs (Intel Xeon).", "r²SCAN single point, 34 runs: from 6 s (60 atoms, 2×2×2 k-mesh) to 19 s (60 atoms, 12 k-points) on 16 vCPUs (AMD EPYC), summing to 6.5 min.", "r²SCAN single point, 88 runs: from 12 s (36 atoms, 2×2×2 k-mesh) to 35 s (48 atoms, 12 k-points) on 4 vCPUs (AMD EPYC), summing to 30 min.", "r²SCAN DFPT permittivity and Born charges with their ground state (12 atoms, 126 k-points, further k-points of its own for the field's response): 10 s on 16 vCPUs (AMD EPYC).", "phono3py and FourPhonon, phonon Boltzmann transport with three-phonon scattering and randomly sampled four-phonon processes, after a fit of force constants to given forces (12 atoms, 729 three-phonon q-points): 5.6 min on 16 vCPUs (Intel Xeon).", "Together these used 5.3 vCPU-hours."]}}